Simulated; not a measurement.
{"formula": "Tl3NbSe4", "space_group": "I-43m", "property": "phonon spectrum", "method": {"name": "harmonic phonons by finite displacements in r²SCAN+rVV10", "program": "The DFT code for the forces and phonopy 4.13 for the interpolation, with our own scripts for the force constants and sums", "known_error": "In our tests of r²SCAN on insulators without moments, the highest optical frequency at Γ, without any longitudinal shift, was typically 1.3% from the measured one (91 crystals) and the entropy at 298 K 1.2% (62), with nine in ten within about 6 and 4%, but one soft polar mode was 30% too low."}, "notes": ["The force constants are from frozen waves at 3 distinct wavevectors, on a superlattice that is at least 13 Å across.", "The LO–TO splitting is from Born charges and ε∞ found by perturbation theory with r²SCAN.", "The optical frequencies at Γ are without the shift of the longitudinal modes.", "The sums over the modes are given whether or not the crystal survives to each temperature, and leave out anharmonicity and thermal expansion.", "An instability between the calculated wavevectors could be missed, as could a weak one to a uniform strain.", "The Debye temperature is that of a Debye spectrum with the same mean frequency, and can lie far from the usual one, which rests on the sound waves.", "The dispersion's lines are in the reciprocal axes of the conventional cell, and run from Γ up to the wave that doubles the primitive cell. A point with * is interpolated, which is least sure for the lowest branches, and can make a real mode imaginary. At ζ = 0 the longitudinal modes have their shift for that direction.", "The vibrations are calculated without spin–orbit coupling, which can shift them with such heavy atoms.", "The remaining notes are on the crystal's structure and ground state.", "The gap in r²SCAN+rVV10 is typically 20 to 30% too narrow, by our tests.", "With spin–orbit coupling a gap in r²SCAN+rVV10 is usually too narrow, so it needn't be nearer the real one than the gap without."], "caution": "Some of these results are doubtful; see the notes after them.", "values": {"has_imaginary_modes": null, "highest_frequency_cm-1": 322, "optical_frequencies_at_gamma_cm-1": [30, 30, 30, 32, 32, 32, 63, 63, 63, 86, 86, 86, 92, 92, 105, 105, 105, 243, 314, 314, 314], "highest_longitudinal_frequency_at_gamma_cm-1": 322, "frequencies_at_zone_boundary_cm-1": {"H": [7, 7, 7, 29, 29, 29, 49, 49, 49, 74, 74, 74, 86, 86, 86, 102, 102, 102, 108, 108, 243, 316, 316, 316], "N": [14, 20, 22, 27, 32, 37, 39, 43, 61, 61, 71, 78, 88, 88, 88, 95, 96, 99, 105, 106, 243, 312, 315, 319]}, "dispersion_cm-1": {"(ζ, 0, 0)": {"ζ = 0": [0, 0, 0, 30, 30, 30, 32, 32, 32, 63, 63, 86, 86, 86, 92, 92, 92, 105, 105, 108, 243, 314, 314, 322], "ζ = 1/4*": [7, 7, 25, 26, 26, 29, 38, 38, 39, 64, 64, 84, 86, 87, 87, 95, 97, 103, 103, 106, 243, 314, 314, 320], "ζ = 1/2*": [8, 8, 24, 26, 26, 33, 43, 43, 54, 67, 67, 73, 86, 89, 89, 100, 100, 101, 101, 105, 244, 315, 315, 317], "ζ = 3/4*": [7, 7, 15, 28, 28, 34, 47, 47, 52, 72, 72, 72, 86, 87, 87, 101, 101, 102, 106, 106, 243, 316, 316, 316], "ζ = 1": [7, 7, 7, 29, 29, 29, 49, 49, 49, 74, 74, 74, 86, 86, 86, 102, 102, 102, 108, 108, 243, 316, 316, 316]}, "(ζ, ζ, 0)": {"ζ = 0": [0, 0, 0, 30, 30, 30, 32, 32, 32, 63, 63, 86, 86, 86, 92, 92, 92, 105, 105, 108, 243, 314, 314, 322], "ζ = 1/8*": [6, 12, 16, 27, 27, 29, 34, 36, 36, 62, 63, 87, 87, 87, 89, 93, 94, 104, 105, 107, 243, 314, 314, 321], "ζ = 1/4*": [10, 19, 23, 28, 28, 29, 39, 40, 45, 61, 65, 85, 87, 87, 88, 94, 96, 102, 106, 106, 243, 313, 315, 320], "ζ = 3/8*": [13, 20, 22, 28, 31, 34, 41, 42, 57, 61, 68, 81, 87, 88, 88, 95, 96, 100, 105, 106, 243, 313, 315, 319], "ζ = 1/2": [14, 20, 22, 27, 32, 37, 39, 43, 61, 61, 71, 78, 88, 88, 88, 95, 96, 99, 105, 106, 243, 312, 315, 319]}, "(ζ, ζ, ζ)": {"ζ = 0": [0, 0, 0, 30, 30, 30, 32, 32, 32, 63, 63, 86, 86, 86, 92, 92, 92, 105, 105, 108, 243, 314, 314, 322], "ζ = 1/4*": [18, 18, 27, 28, 29, 29, 41, 41, 50, 63, 63, 85, 87, 87, 88, 95, 95, 103, 104, 104, 243, 314, 314, 320], "ζ = 1/2*": [20, 20, 20, 38, 38, 38, 40, 40, 68, 68, 68, 71, 89, 89, 89, 95, 95, 103, 103, 103, 240, 315, 315, 315], "ζ = 3/4*": [11, 17, 17, 31, 31, 35, 45, 45, 55, 70, 72, 72, 87, 88, 88, 98, 98, 103, 104, 104, 243, 314, 317, 317], "ζ = 1": [7, 7, 7, 29, 29, 29, 49, 49, 49, 74, 74, 74, 86, 86, 86, 102, 102, 102, 108, 108, 243, 316, 316, 316]}}, "density_of_states": {"bin_width_cm-1": 20, "percent_of_modes": [9, 17, 11, 12, 22, 13, 0, 0, 0, 0, 0, 0, 4, 0, 0, 12, 0]}, "mean_frequency_cm-1": 102, "mean_frequency_by_element_cm-1": {"Tl": 39, "Nb": 220, "Se": 120}, "debye_temperature_of_the_mean_frequency_K": 196, "widest_gap_cm-1": 132, "branch_groups": [{"branches": 20, "range_cm-1": [0, 108], "kinetic_energy_percent": {"Se": 49, "Tl": 45}}, {"branches": 1, "range_cm-1": [240, 244], "kinetic_energy_percent": {"Se": 100}}, {"branches": 3, "range_cm-1": [312, 322], "kinetic_energy_percent": {"Nb": 61, "Se": 39}}], "zero_point_energy_meV_per_atom": 19.0, "vibrational_free_energy_meV_per_atom": {"50 K": 15, "100 K": 4, "200 K": -33, "298 K": -82, "600 K": -276, "1000 K": -592}, "vibrational_entropy_J_per_K_mol_atoms": {"50 K": 15.2, "100 K": 27.7, "200 K": 42.9, "298 K": 52.4, "600 K": 69.5, "1000 K": 82.2}, "isochoric_heat_capacity_J_per_K_mol_atoms": {"50 K": 15.5, "100 K": 20.3, "200 K": 23.2, "298 K": 24.1, "600 K": 24.7, "1000 K": 24.9}, "isochoric_specific_heat_at_298_K_J_per_g_K": 0.189, "mean_on_site_force_constant_N_per_m": {"Tl": 24, "Nb": 345, "Se": 97}, "rms_displacement_along_one_axis_at_298_K_Å": null, "rms_displacement_along_one_axis_at_0_K_Å": null}, "structure": {"cell": {"a": 7.858}, "sites": [["Tl", "6b", 0, 0.5, 0.5], ["Nb", "2a", 0, 0, 0], ["Se", "8c", 0.1768, 0.1768, 0.1768]], "relaxed_in": "r²SCAN+rVV10", "starting_structure": "a calculated one from the Materials Project"}, "ground_state": {"method": "r²SCAN+rVV10", "program": "dft", "energy_above_hull_meV_per_atom": 0, "magnetic_order": "none"}, "notes_on_the_results": {"notes": ["The zone's boundary is listed only where a wave doubles the cell. The softest mode there has 89% of its kinetic energy on Tl and 11% on Se. Tl moves furthest.", "A mode at Γ or on the zone's boundary is too soft, beside the calculation's noise, to be sure of its frequency or that it's real, so the displacements are unsettled and may be far off, and the sums at 50 to 200 K are less sure than the rest."]}, "run_times": {"this_property": ["r²SCAN+rVV10 single point (8 atoms, 128 k-points): 17 s on 4 vCPUs (AMD EPYC).", "r²SCAN+rVV10 single point, 14 runs: from 12 s (8 atoms, 128 k-points) to 40 s (16 atoms, 64 k-points) on 16 vCPUs, summing to 5.2 min.", "r²SCAN DFPT permittivity and Born charges with their ground state (8 atoms, 4×4×4 k-mesh, further k-points of its own for the field's response): 64 s on 4 vCPUs (Intel Xeon Platinum 8223CL).", "phonopy, phonon spectrum and thermal properties from given force constants (8 atoms): 2 s on 4 vCPUs (Intel Xeon).", "phonopy, phonon density of states from given force constants (8 atoms): 2 s on 4 vCPUs (Intel Xeon).", "phonopy, phonon dispersion from given force constants (8 atoms): 2 s on 4 vCPUs (AMD EPYC).", "Together these used 90 vCPU-minutes."]}}